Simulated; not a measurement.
{"series": "Core levels after adsorption of NHx on TiN(111), with a full layer of NH in the places of the next N", "what_changes": "the number of H", "about": "These values are gathered from the members' own records, and the series may have further members that aren't given here. A pair of members is compared in the methods that have both. The methods disagree on it if two put it in opposite orders, each by more than any stated margin, and it's otherwise too close to tell if one is within that margin. Signs are counted likewise. A percentage is null where the mean size is within the margin. Agreement between methods doesn't show that they're right.", "quantities": [{"quantity": "N 1s binding energy from the Fermi level, in eV", "methods_and_checks": ["Plane-wave PAW DFT in VASP 6.6.1, as the difference of total energies with and without a core hole, corrected on a surface for the hole's periodic images. Each functional takes the same structure, which r²SCAN+rVV10 in our DFT code relaxed, mostly from a learned potential's proposal. Each element's binding energies are tied to one measured line, so the functionals' agreement on their size shows little, and it's their changes between members that test them. The runs have a frozen core, and on our test molecules r²SCAN's 2p shifts of Al, Si, P and S were on average 6 to 7% larger than all-electron PySCF's, by up to 0.6 eV, and some metals' were off by as large a share or more. A small shift whose initial- and final-state parts nearly cancel can be off by a larger one. A member with unlike atoms of an element gives the sort that its note names. Unless the quantity names an element, that atom can be of another element from one member to the next, as the one that binds comes first. Outside metals each face has its own zero, its vacuum level, so a change of binding energy between faces includes that of their potentials, and spectra wouldn't show it as it stands. Members can differ in their site and coverage, and their own records have the known errors."], "members": [{"member": "N", "note": "1s of N, bonded to N and 3 Ti of the surface; its sort is unchecked against measurements", "r²SCAN": 397.47, "RPBE": 397.45, "PBEsol": 397.66}, {"member": "NH2", "note": "1s of N in NH2, bonded to 2 H, and to Ti of the surface; its own record has a doubt; its sort is unchecked against measurements. With a hole in every cell the work function is under 2 eV, so the species probably draws too many electrons.", "r²SCAN": 398.87, "RPBE": 398.63, "PBEsol": 398.76}], "agreement": {"margin": 0.1, "all methods": {"on_each_member's_sign": {"agree": 2, "disagree": 0}, "on_each_pair's_order": {"agree": 1, "disagree": 0}}, "RPBE against r²SCAN": {"on_each_member's_sign": {"agree": 2, "disagree": 0}, "on_each_pair's_order": {"agree": 1, "disagree": 0}, "mean_difference": -0.13, "mean_absolute_difference_as_percent_of_the_mean_size": 0.0, "mean_absolute_difference_in_changes_between_members_as_percent_of_their_mean_size": 15.7}, "PBEsol against r²SCAN": {"on_each_member's_sign": {"agree": 2, "disagree": 0}, "on_each_pair's_order": {"agree": 1, "disagree": 0}, "mean_difference": 0.04, "mean_absolute_difference_as_percent_of_the_mean_size": 0.0, "mean_absolute_difference_in_changes_between_members_as_percent_of_their_mean_size": 21.4}}}, {"quantity": "shift from the substrate's own line, of a surface atom that the species has changed, in eV", "methods_and_checks": ["Plane-wave PAW DFT in VASP 6.6.1, as the difference of total energies with and without a core hole, corrected on a surface for the hole's periodic images. Each functional takes the same structure, which r²SCAN+rVV10 in our DFT code relaxed, mostly from a learned potential's proposal. Each element's binding energies are tied to one measured line, so the functionals' agreement on their size shows little, and it's their changes between members that test them. The runs have a frozen core, and on our test molecules r²SCAN's 2p shifts of Al, Si, P and S were on average 6 to 7% larger than all-electron PySCF's, by up to 0.6 eV, and some metals' were off by as large a share or more. A small shift whose initial- and final-state parts nearly cancel can be off by a larger one. A member with unlike atoms of an element gives the sort that its note names. Unless the quantity names an element, that atom can be of another element from one member to the next, as the one that binds comes first. Outside metals each face has its own zero, its vacuum level, so a change of binding energy between faces includes that of their potentials, and spectra wouldn't show it as it stands. Members can differ in their site and coverage, and their own records have the known errors."], "members": [{"member": "N", "note": "2p3/2 of surface Ti bonded to 5 N, and to N of the species; its sort is unchecked against measurements", "r²SCAN": 0.04, "RPBE": -0.03, "PBEsol": -0.07}, {"member": "NH2", "note": "2p3/2 of surface Ti bonded to 3 N, and to N of the species; its sort is unchecked against measurements", "r²SCAN": 0.86, "RPBE": 0.71, "PBEsol": 0.65}], "agreement": {"margin": 0.1, "all methods": {"on_each_member's_sign": {"agree": 1, "disagree": 0, "too_close_to_tell": 1}, "on_each_pair's_order": {"agree": 1, "disagree": 0}}, "RPBE against r²SCAN": {"on_each_member's_sign": {"agree": 1, "disagree": 0, "too_close_to_tell": 1}, "on_each_pair's_order": {"agree": 1, "disagree": 0}, "mean_difference": -0.11, "mean_absolute_difference_as_percent_of_the_mean_size": 24.4, "mean_absolute_difference_in_changes_between_members_as_percent_of_their_mean_size": 9.8}, "PBEsol against r²SCAN": {"on_each_member's_sign": {"agree": 1, "disagree": 0, "too_close_to_tell": 1}, "on_each_pair's_order": {"agree": 1, "disagree": 0}, "mean_difference": -0.16, "mean_absolute_difference_as_percent_of_the_mean_size": 35.6, "mean_absolute_difference_in_changes_between_members_as_percent_of_their_mean_size": 12.2}}}]}